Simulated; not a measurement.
{"formula": "Ga2Te2Se", "space_group": "Cc", "property": "band gap", "method": {"name": "HSE06, without phonons or spin–orbit coupling, but for the values that name the coupling", "program": "dft", "known_error": "In our tests on 150 semiconductors to which it gave 1 to 4 eV, HSE06 missed the measured gap by 0.3 eV on average, and was up to about 1 eV too narrow in ionic ones."}, "notes": ["HSE06's band edges were sought on its k-mesh, at points where the ground state's bands lie at or near their edges, and where its own levels pointed to a narrower gap. So a place that symmetry doesn't fix is usually taken from those bands, and is only rough.", "The change that spin–orbit coupling makes to the gap is from HSE06 made self-consistent with it.", "In our tests on 16 gaps under 4 eV, HSE06 with the coupling was 0.2 eV narrower than measured on average, and it can be 1 eV narrower in an ionic crystal.", "Coordinates of k are in the reciprocal axes of the conventional cell."], "structure": {"cell": {"a": 12.217, "b": 7.265, "c": 7.649, "beta": 120.12}, "sites": [["Ga", "4a", 0, 0.0576, 0], ["Ga", "4a", 0.1741, 0.4068, 0.5036], ["Te", "4a", 0.0266, 0.4117, 0.1082], ["Te", "4a", 0.2167, 0.0955, 0.6778], ["Se", "4a", 0.3695, 0.4128, 0.1265]], "relaxed_in": "r²SCAN+rVV10", "starting_structure": "a calculated one from the Open Quantum Materials Database"}, "values": {"band_gap_eV": 1.44, "gap_type": "indirect, but nearly direct", "valence_top_at": "near k = (0, 0.22, 0)", "conduction_bottom_at": "Γ", "least_direct_gap_eV": 1.45, "least_direct_gap_at": "Γ", "band_gap_with_spin_orbit_eV": 1.33, "gap_type_with_spin_orbit": "direct, or nearly so", "least_direct_gap_with_spin_orbit_eV": 1.33}, "measured": ["Measured on Ga2SeTe2 (defect zincblende with ordered vacancy planes, F-43m): band gap 1.22 eV (optical transmission and reflectance).", "Measured on Ga2SeTe2 (defect zincblende, vacancies without long-range order, F-43m): band gap 1.27 eV (optical transmission and reflectance)."], "ground_state": {"method": "r²SCAN+rVV10", "program": "dft", "energy_above_hull_meV_per_atom": 30, "band_gap_eV": 1.04, "band_gap_with_spin_orbit_eV": 0.96, "magnetic_order": "none"}, "notes_on_the_results": {"notes": ["At their nearest, the two edges' k-points lie 0.19 Å⁻¹ apart.", "The remaining notes are on the crystal's structure and ground state.", "Another structure of this formula, one from OQMD in space group Cc too but with its atoms arranged differently, lies 15 meV per atom below the crystal."]}, "run_times": {"this_property": ["HSE06 single point with band energies, 2 runs (10 atoms): 13 s (16 k-points, bands at 1 k-point) and 59 s (60 k-points, bands at 6 k-points) on 16 vCPUs (AMD EPYC).", "HSE06+SOC single point with band energies (10 atoms, 16 k-points, bands at 1 k-point): 91 s on 16 vCPUs (AMD EPYC).", "Together these used 43 vCPU-minutes."]}}